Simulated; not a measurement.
{"formula": "Bi2InS4", "space_group": "Pbam", "property": "surface energy and work function", "of": {"face": "(1 0 0)", "termination": "S, with S at 0.88 Å and Bi at 0.97 Å beneath it as cut"}, "method": {"name": "r²SCAN on a slab", "program": "dft", "known_error": "In our r²SCAN tests, work functions were 0.2 eV too low on average and up to 0.7 (37 faces of 16 crystals), and five elements' mean surface energies within 21% of measurement; compounds' are untested."}, "notes": ["The surface stress is rough: in our test on one face of a metal, it went from 0.8 to 1.9 N/m with the mesh and the thickness.", "Layers, chains or molecules can stay where the learned potential left them, with forces under the limit, so the outer atoms' moves are unsure.", "The cut parts a slightly buckled plane of atoms, and a face that ends in the whole plane can have very different values.", "The cut breaks 16.8 Bi–S (2.68 to 3.03 Å) bonds per nm², for the two new faces together.", "The slab is bare and stoichiometric. A learned potential (PET-OMat) chose its cut and starting positions, from which r²SCAN relaxed it, with its middle held. A reconstruction may have been missed, and no other thickness was tried.", "The values leave out spin–orbit coupling."], "caution": "Some of these results are doubtful; see the notes after them.", "values": {"surface_energy_J_per_m2": 0.28, "work_function_eV": 4.43, "tensile_surface_stress_averaged_over_directions_N_per_m": 0.2, "outer_atoms_move_out_from_slab_middle_A": {"S": -0.09}}, "structure": {"cell": {"a": 7.281, "b": 12.569, "c": 3.785}, "sites": [["Bi", "4g", 0.1099, 0.3457, 0], ["In", "2b", 0, 0, 0.5], ["S", "4g", 0.2429, 0.0411, 0], ["S", "4h", 0.1224, 0.7994, 0.5]], "relaxed_in": "r²SCAN", "starting_structure": "a calculated one from the Alexandria database", "slab": {"atoms": 28, "thickness_A": 14.6, "surface_cell": {"a": 3.79, "b": 12.57, "gamma": 90.0}}}, "ground_state": {"method": "r²SCAN", "program": "dft", "energy_above_hull_meV_per_atom": 122, "magnetic_order": "none"}, "notes_on_the_results": {"notes": ["Relaxing forms new Bi–S bonds of 2.51 Å in place of severed ones.", "It moves Bi atoms by up to 1.7 Å, so the values are of a face that has rearranged, and may no longer end as it was cut.", "Another cut of this face gives 0.3 J/m².", "The remaining notes are on the crystal's structure and ground state.", "Spin–orbit coupling takes the ground state's density of states at the Fermi level from 0.42 to 0.51 per eV per atom."]}, "run_times": {"this_property": ["The learned potential PET-OMat, first guess at the structure, which DFT may not use (14 atoms): 6 s on 4 vCPUs (AMD EPYC).", "The learned potential PET-OMat, screening and relaxations of candidate slabs, 5 runs: from 73 s (at most 112 atoms, 1 face) to 4.9 min (at most 112 atoms, 13 faces) on 16 vCPUs, summing to 11 min.", "r²SCAN relaxation in a fixed cell, 4 runs (cell with vacuum): from 30 s (14 atoms, 50 k-points, 8 steps) to 1.9 min (28 atoms, 30 k-points, 7 steps) on 16 vCPUs, summing to 4.0 min.", "r²SCAN single point, 7 runs: from 27 s (14 atoms, 120 k-points, cell with vacuum) to 72 s (28 atoms, 75 k-points, cell with vacuum) on 16 vCPUs (Intel Xeon), summing to 5.1 min.", "Together these used 5.3 vCPU-hours.", "These runs were for 4 cuts of its faces together."]}}